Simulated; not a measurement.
{"formula": "C9H8Br2O", "space_group": "P2_1/c", "property": "relaxed structure and formation energy", "method": {"name": "r²SCAN+rVV10", "program": "dft", "known_error": "On molecular and organic crystals with hydrogen in our tests, none with a Hubbard U, it put 14 formation energies 0.1 eV per atom below their measured enthalpies, and made volumes 5% too small, on average. Its competing phases and elements may have used any of our builds. Put on one zero, their energies agreed within 0.13 meV per atom in nine of ten, but about one magnetic run in fifty ended in another state."}, "notes": ["The hull is built from a list of measured and predicted phases of these elements, in the same method. Most of those were relaxed by a learned potential and then loosely by DFT, which in a few left the potential's cell as it was.", "The formation energy leaves out zero-point energy, which matters with so much hydrogen.", "The cohesive energy is relative to free atoms, and not to free molecules.", "An organic compound can lie far above the hull and still keep, since its bonds change only over high barriers.", "The groups are judged by their atoms' distances, and leave out bonds to metals.", "A label such as C1 counts that element's sites, in the structure's order.", "The formation energy is relative to graphite, H₂ molecules, O₂ molecules and solid Br₂.", "Our list of phases has no other structure of this formula, so none was compared.", "In a crystal of molecules, the gap in r²SCAN+rVV10 was typically 35 to 45% narrower than by G₀W₀ in our tests."], "structure": {"cell": {"a": 9.433, "b": 4.771, "c": 19.826, "beta": 95.39}, "sites": [["C", "4e", 0.0369, 0.0547, 0.4051], ["C", "4e", 0.105, 0.0084, 0.3383], ["C", "4e", 0.1572, 0.1704, 0.4542], ["C", "4e", 0.2214, 0.2254, 0.3419], ["C", "4e", 0.2526, 0.1847, 0.9085], ["C", "4e", 0.2943, 0.17, 0.79], ["C", "4e", 0.3598, 0.5099, 0.4249], ["C", "4e", 0.4018, 0.5261, 0.3054], ["C", "4e", 0.4336, 0.6099, 0.3723], ["H", "4e", -0.0154, 0.6307, 0.9225], ["H", "4e", -0.0039, 0.1657, 0.7425], ["H", "4e", 0.1217, 0.1941, 0.9935], ["H", "4e", 0.1533, 0.7017, 0.8422], ["H", "4e", 0.213, -0.0072, 0.48], ["H", "4e", 0.2677, 0.2361, 0.738], ["H", "4e", 0.3852, 0.5818, 0.4765], ["H", "4e", 0.46, 0.6125, 0.2656], ["O", "4e", 0.0114, 0.0213, 0.279], ["Br", "4e", 0.1198, 0.6671, 0.6092], ["Br", "4e", 0.4155, 0.1289, 0.6082]], "relaxed_in": "r²SCAN+rVV10", "before_relaxation": {"source": "a measured one from the Crystallography Open Database", "space_group": "P2_1/c", "cell": {"a": 9.514, "b": 4.899, "c": 20.249, "beta": 94.17}, "sites": [["C", "4e", 0.0387, 0.074, 0.4022], ["C", "4e", 0.1069, 0.04, 0.3383], ["C", "4e", 0.1515, 0.172, 0.4501], ["C", "4e", 0.221, 0.247, 0.3422], ["C", "4e", 0.2556, 0.169, 0.9064], ["C", "4e", 0.2971, 0.141, 0.791], ["C", "4e", 0.3539, 0.517, 0.4246], ["C", "4e", 0.4017, 0.544, 0.3081], ["C", "4e", 0.4313, 0.618, 0.373], ["H", "4e", 0.0027, 0.6021, 0.9167], ["H", "4e", 0.0039, 0.097, 0.7343], ["H", "4e", 0.1137, 0.2074, 0.9825], ["H", "4e", 0.1518, 0.6401, 0.8394], ["H", "4e", 0.199, 0.0207, 0.473], ["H", "4e", 0.2767, 0.1912, 0.7471], ["H", "4e", 0.3701, 0.5752, 0.4681], ["H", "4e", 0.4529, 0.6208, 0.2753], ["O", "4e", 0.0192, 0.057, 0.278], ["Br", "4e", 0.1164, 0.6588, 0.6092], ["Br", "4e", 0.4208, 0.1268, 0.6052]]}}, "values": {"formation_energy_eV_per_atom": -0.123, "energy_above_hull_meV_per_atom": 174, "cohesive_energy_eV_per_atom": 4.82, "band_gap_eV": 3.99, "gap_is_direct": false, "least_direct_gap_eV": 4.22, "density_g_per_cm3": 2.18, "volume_Å3_per_atom": 11.1, "magnetic_order": "none", "covalent_groups_of_non_metals_per_formula_unit": {"C9H8Br2O": 1}, "dimensions_of_bonding": 0, "is_polar": false, "nearest_neighbours_Å": {"H–O": 0.99, "C–H": 1.08, "C–C": 1.38, "C–Br": 1.9}, "neighbours": {"C1": "1 H at 1.08 Å, 2 C at 1.53 and 1.54 Å (C–C–C 105°) and 1 Br at 1.99 Å", "C2": "1 H at 1.10 Å, 1 O at 1.40 Å and 2 C at 1.51 and 1.54 Å", "C3": "2 H at 1.09 and 1.10 Å (107° apart) and 2 C at 1.50 and 1.53 Å (C–C–C 103°)", "C4 and C5": "3 C at 1.38 to 1.51 Å", "C6, C7 and C8": "1 H at 1.08 Å and 2 C at 1.38 to 1.39 Å (C–C–C 117 to 119°)", "C9": "2 C at 1.39 Å (123° apart) and 1 Br at 1.90 Å", "H1, H3, H4, H5, H6, H7 and H8": "1 C at 1.08 to 1.10 Å", "H2": "1 O at 0.99 Å, facing 1 O at 1.66 Å (O–H···O 179°)", "O": "1 H at 0.99 Å and 1 C at 1.40 Å", "Br1 and Br2": "1 C at 1.90 to 1.99 Å"}, "lowest_mixture_of_other_formulas": [{"formula": "C", "share_of_atoms": 0.4}, {"formula": "CH4", "space_group": "I-43m", "share_of_atoms": 0.25, "formation_energy_eV_per_atom": -0.258, "structure_is_from": "the Materials Project"}, {"formula": "(H3O)Br", "space_group": "R3m", "share_of_atoms": 0.25, "formation_energy_eV_per_atom": -0.827, "structure_is_from": "the Materials Project"}, {"formula": "HBr", "space_group": "Cmc2_1", "share_of_atoms": 0.1, "formation_energy_eV_per_atom": -0.264, "structure_is_from": "the Materials Project"}], "energy_above_that_mixture_meV_per_atom": 174}, "measured": ["Measured at 299 K: a = 9.514 Å, b = 4.899 Å, c = 20.249 Å and β = 94.17° (Acta Crystallographica E, 2012; COD 2236535). The relaxed volume is 5.6% smaller. In the measured cell, the relaxed fractional coordinates put every atom but H within 0.20 Å of its measured place, and every H within 0.39 Å. A measured place of H is often rough, above all where it was found with X-rays, which hardly see H and put it too near the atom that it is bonded to."], "notes_on_the_results": {"notes": ["DFT reaches this structure both by itself and after a learned potential has taken the relaxation's first steps. No distortion of lower symmetry was looked for, except any that an order of spins or orbitals brings, so the crystal may be unstable against one.", "Its volume ends 6% smaller than in the measured structure from which it began. The calculation leaves out thermal and zero-point expansion.", "The strongest bonds, judged by their lengths, form separate C₉H₈OBr₂ groups, and the shortest contact between those is H–O at 1.66 Å. Between atoms other than H it is O–O at 2.65 Å.", "No moments survive from a start with parallel spins.", "The band gap is indirect, from a point near k = (0.49, 0.48, 0.07) to Γ. The least direct gap lies at a point near k = (0.33, 0.45, −0.5). Here k is in the reciprocal axes of the conventional cell."]}, "run_times": {"relaxation_and_ground_state": ["The learned potential PET-MAD, first guess at the structure, which DFT may not use (80 atoms): 23 s on 4 vCPUs (AMD EPYC).", "r²SCAN+rVV10 single point, 2 runs (80 atoms, 15 k-points, spin-polarised): 22 to 33 s each on 16 vCPUs (Intel Xeon).", "r²SCAN+rVV10 relaxation, 3 runs (80 atoms): from 30 s (48 k-points, 2 steps) to 41 s (8 k-points, 9 steps) on 16 vCPUs (Intel Xeon), summing to 1.8 min.", "r²SCAN+rVV10 single point with band energies, 5 runs (80 atoms, 15 k-points): from 21 s (bands at 18 k-points) to 50 s (bands at 29 k-points) on 16 vCPUs (Intel Xeon), summing to 2.8 min.", "Together these used 90 vCPU-minutes."]}}